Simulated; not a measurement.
{"formula": "Sc6SbAs2Te3", "space_group": "C2/m", "property": "optical response and colour of a metal", "method": {"name": "r²SCAN", "program": "dft", "known_error": "In our tests on 21 metals, its reflectance near 633 nm missed the measured one by 4 percentage points in the median, but by 19 to 28 in copper, TiN and AuAl₂, and in an earlier test by 38 in VN."}, "notes": ["The spectrum is that of independent particles, without local fields or spin–orbit coupling. The free electrons' damping isn't calculated, but taken as 0.1 eV. The transitions between bands are smeared by 0.1 eV, and their lifetimes, which would smooth peaks and dips, are left out.", "A reflectance is a flat surface's at normal incidence, and the colour is that of its mirror reflection in daylight. They and ε are means over polarisations. The film is free-standing and has that mean ε, and the sunlight is AM1.5G. The sphere is far smaller than the wavelength, and a value for a range is a mean over photon energy.", "The lowest plasmon is taken as the first energy at which ε₁ rises through zero with an ε₂ under 2, or under 5 if that zero is sharp. The strongest peak of energy loss can lie far higher. Over 8 eV ε₁ often grazes zero, so the plasmon can be many eV wide, and another zero could have counted. Its energy hasn't been tested against measurement."], "structure": {"cell": {"a": 17.829, "b": 4.036, "c": 8.201, "beta": 104.12}, "sites": [["Sc", "4i", 0.1685, 0, 0.1172], ["Sc", "4i", 0.1766, 0, 0.5661], ["Sc", "4i", 0.487, 0, 0.7483], ["Sb", "2a", 0, 0, 0], ["As", "4i", 0.3319, 0, 0.6623], ["Te", "2c", 0, 0, 0.5], ["Te", "4i", 0.3367, 0, 0.1654]], "relaxed_in": "r²SCAN", "starting_structure": "a calculated one from the Alexandria database"}, "values": {"unscreened_plasma_energy_of_free_electrons_eV": 2.67, "least_unscreened_plasma_energy_over_polarisations_eV": 2.06, "polarisation_of_plasmon_and_onset": "in the direction in which the crystal conducts best", "lowest_plasmon_eV": 16.65, "interband_onset_eV": null, "reflectance_percent": {"450 nm": 34, "550 nm": 33, "633 nm": 33, "650 nm": 33}, "permittivity_at_633_nm": {"ε1": 6.6, "ε2": 8.5}, "interband_ε2": {"0.5 eV": 36, "0.75 eV": 7.8, "1 eV": 6.0, "1.25 eV": 8.5, "1.5 eV": 9.1, "2 eV": 8.4, "3 eV": 9.1, "5 eV": 8.8}, "colour_CIELAB": {"L*": 64, "a*": 0, "b*": -1, "C*": 1}, "sunlight_absorbed_by_an_opaque_piece_percent": 61, "daylight_through_a_10_nm_film_percent": 44, "width_of_hyperbolic_range_eV": 0.22, "absorption_of_a_small_sphere_in_water_um2_per_um3": {"400 to 700 nm": 12, "700 to 1350 nm": 9.6}, "mean_interband_ε2_from_800_to_2500_nm": 10}, "ground_state": {"method": "r²SCAN", "program": "dft", "energy_above_hull_meV_per_atom": 41, "magnetic_order": "none"}, "notes_on_the_results": {"notes": ["The free electrons' plasma energy is 2.67 eV (3.3 along b, 2.5 at 36° from a and 2.1 at 21° from c). The plasmon is given for light polarised in the direction in which the crystal conducts best. That polarisation's ε₁ first rises through zero at 1.09 eV, but with an ε₂ of 5.7 that is too damped to count as a plasmon. The lowest zero that is sharp, or has little loss, is the plasmon at 16.65 eV.", "Up to 8 eV, the mean ε₂ of the transitions between bands has a local peak of 11 at 3.7 eV. For light polarised in the direction in which the crystal conducts best, the ε₂ of the transitions between bands is already over 1 at 0.3 eV, the lowest energy that is looked at, so no onset is given. A clear window, in which it stays under 1 just above the plasmon, is looked for only where the plasmon lies under 5 eV.", "At 633 nm, depending on the polarisation, the reflectance runs from 32 to 35%, a contrast of 3 points.", "Between 0.5 and 5 eV, a small sphere of it in water absorbs with its most prominent peak at 1.04 eV, where its cross-section for each volume is 14 μm² per μm³ and ε is −4.3 + 5.6i for the polarisation that absorbs most. By 5 eV that cross-section has risen further, to 54. The sphere's plasmon needs ε₁ near −3.5 and a small ε₂.", "From 0.78 eV to 1.00 eV the crystal is hyperbolic: ε₁ is negative for one polarisation and positive for another, and in both larger in size than ε₂. The loss matters least at 0.88 eV, where ε is −9.5 + 5.0i along b and 11 + 5.9i at 37° from a. Its lower end is set by the positive ε₁, and just beyond it ε is 5.5 + 5.6i at 37° from c. Its upper end is set by the negative ε₁, and just beyond it ε is −5.7 + 5.9i at 50° from c."]}, "run_times": {"this_property": ["r²SCAN single point with independent-particle optics (12 atoms, 240 k-points, 120-point k-mesh for the optics, 191 bands, k·p interpolation between the k-points): 56 s on 16 vCPUs (AMD EPYC)."]}}